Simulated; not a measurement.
{"formula": "Sr2ScNpO6", "space_group": "P2_1/c", "property": "relaxed structure and formation energy", "method": {"name": "r²SCAN+U (U = 1 eV on Np)", "program": "dft", "known_error": "On 18 oxides and halides of Np and Pu in our tests, each left out of the fit of its elements' energies, it missed measured formation enthalpies by 0.04 eV per atom on average, but, partly against estimated enthalpies, it put some halides 0.05 to 0.27 too low."}, "notes": ["A learned potential took the relaxation's first steps, and DFT finished it. No distortion of lower symmetry was looked for, except any that an order of spins or orbitals brings, so the crystal may be unstable against one.", "The values with spin–orbit coupling rest on a further run, with no atom moved and the spins started along c. All the others leave it out.", "The hull is built from a list of measured and predicted phases of these elements, in the same method. Most of those were relaxed by a learned potential and then loosely by DFT, which in a few left the potential's cell as it was.", "The energies of the metals with a U, and of O₂, F₂ and Cl₂, each have a shift that is fitted to measured formation enthalpies.", "A label such as O1 counts that element's sites, in the structure's order.", "The formation energy is relative to fcc Sr (ferromagnetic in r²SCAN, unlike the real metal; the moments lower that metal by about 8 meV per Sr atom), hcp Sc (ferromagnetic in r²SCAN, unlike the real metal; the moments lower that metal by about 40 meV per Sc atom), Np's fitted energy and O₂'s fitted energy.", "Our list of phases has no other structure of this formula, so none was compared.", "The moments on neptunium are the spins alone, without the orbital moment, which opposes the spin and is usually as large or larger. The real moments on neptunium, and their order, may be quite different, or they may vanish.", "Neptunium has no stable isotope, so this crystal is radioactive.", "Its gap is called direct or indirect in the zone of the magnetic cell, which is twice as large as the crystal's primitive cell and folds its bands.", "The formation energy isn't corrected for spin–orbit coupling.", "In our tests on NpO₂ and PuO₂, the gap in r²SCAN+U was 0.9 to 1.4 eV too narrow (against the measured gaps in McCleskey et al., J. Appl. Phys. 113, 013515, 2013).", "With spin–orbit coupling a gap in r²SCAN+U is usually too narrow, so it needn't be nearer the real one than the gap without.", "r²SCAN+U can choose the wrong magnetic order, or give one to a crystal that really has none."], "caution": "Some of these results are doubtful; see the notes after them.", "values": {"formation_energy_eV_per_atom": -3.488, "energy_above_hull_meV_per_atom": 0, "band_gap_eV": 1.69, "gap_is_direct": true, "least_direct_gap_eV": 1.69, "density_g_per_cm3": 6.45, "volume_Å3_per_atom": 14.25, "magnetic_order": "antiferromagnetic", "kind_of_order_is_decided_in_this_method": true, "net_moment_μB_per_formula_unit": 0.0, "band_gap_with_spin_orbit_eV": 1.47, "dimensions_of_bonding": 3, "is_polar": false, "nearest_neighbours_Å": {"Sc–O": 2.12, "Np–O": 2.14, "Sr–O": 2.51}, "neighbours": {"Sr": "8 O at 2.51 to 2.94 Å [2 more O at 3.33 to 3.39 Å]", "Sc": "6 O at 2.12 Å [ScO₆ octahedron]", "Np": "6 O at 2.14 Å [NpO₆ octahedron]", "O1": "1 Sc at 2.12 Å, 1 Np at 2.14 Å and 3 Sr (1 at 2.54, 1 at 2.83 and 1 at 2.91 Å)", "O2": "1 Sc at 2.12 Å, 1 Np at 2.14 Å and 3 Sr (1 at 2.55, 1 at 2.79 and 1 at 2.94 Å)", "O3": "1 Sc at 2.12 Å, 1 Np at 2.14 Å and 2 Sr at 2.51 and 2.65 Å"}, "shortest_distances_of_other_pairs_Å": {"Sr–Sc": 3.42, "Sr–Np": 3.43}, "lowest_mixture_of_other_formulas": [{"formula": "Sr3NpO6", "space_group": "R-3", "share_of_atoms": 0.5, "formation_energy_eV_per_atom": -3.249, "structure_is_from": "Alexandria"}, {"formula": "SrSc2O4", "space_group": "Pnma", "share_of_atoms": 0.35, "formation_energy_eV_per_atom": -3.732, "structure_is_from": "the Materials Project"}, {"formula": "NpO2", "space_group": "Fm-3m", "share_of_atoms": 0.15, "formation_energy_eV_per_atom": -3.662, "structure_is_from": "the Materials Project"}], "energy_above_that_mixture_meV_per_atom": -8}, "structure": {"cell": {"a": 5.855, "b": 5.887, "c": 10.144, "beta": 125.41}, "sites": [["Sr", "4e", 0.2421, 0.0356, 0.7493], ["Sc", "2a", 0, 0, 0], ["Np", "2d", 0.5, 0, 0.5], ["O", "4e", 0.1666, 0.2109, 0.4585], ["O", "4e", 0.2427, 0.7103, 0.4564], ["O", "4e", 0.3315, 0.0231, 0.2486]], "relaxed_in": "r²SCAN+U (U = 1 eV on Np)", "before_relaxation": {"source": "a calculated one from the Alexandria database", "space_group": "P2_1/c", "cell": {"a": 5.873, "b": 5.941, "c": 10.186, "beta": 125.11}, "sites": [["Sr", "4e", 0.2414, 0.0357, 0.7495], ["Sc", "2a", 0, 0, 0], ["Np", "2d", 0.5, 0, 0.5], ["O", "4e", 0.1692, 0.2117, 0.4582], ["O", "4e", 0.244, 0.7111, 0.4566], ["O", "4e", 0.3298, 0.0232, 0.2492]]}}, "notes_on_the_results": {"notes": ["The lowest orders that were compared lie within 1 meV per magnetic atom of each other, so in this method the crystal would order only below about 10 K, if at all, unless other pairs of spins couple more strongly.", "Through its 8 O, Sr shares faces with 1 Sc and 1 Np, edges with 4 Sr, 2 Sc and 2 Np, and corners with 6 Sr, 1 Sc and 1 Np. Through its 6 O, Sc shares faces with 2 Sr, edges with 4 Sr, and corners with 2 Sr and 6 Np. Through its 6 O, Np shares faces with 2 Sr, edges with 4 Sr, and corners with 2 Sr and 6 Sc.", "The relaxed crystal is itself among the listed phases, one from Alexandria.", "Occupations of the f shells' natural orbitals, out of 1 for each spin, with U = 1 eV on Np: Np, majority 1.00, 0.99, 0.29, 0.28, 0.19, 0.10 × 2 and minority 0.18 × 3, 0.09, 0.08, 0.06, 0.00. These 5f orbitals are found without spin–orbit coupling, which would mix them, so the real states are combinations of them.", "The electrons with a U may settle in several states, and this is the lowest that a search found in this cell.", "Its band edges weren't searched for again with spin–orbit coupling, so its gap with that may be too wide."]}, "run_times": {"relaxation_and_ground_state": ["The learned potential PET-OMat, first guess at the structure, which DFT may not use (20 atoms): 9 s on 4 vCPUs (AMD EPYC).", "r²SCAN+U single point, 8 runs (20 atoms): from 18 s (24 k-points, light settings) to 2.1 min (36 k-points, spin-polarised) on 4 vCPUs (Intel Xeon), summing to 7.9 min.", "r²SCAN+U single point, 12 runs (spin-polarised): from 9 s (40 atoms, 12 k-points, light settings) to 2.4 min (40 atoms, 80 k-points) on 16 vCPUs, summing to 9.6 min.", "r²SCAN+U search for the lowest filling of the orbitals, 2 runs (spin-polarised, light settings): 54 s (40 atoms, 9 k-points) and 87 s (20 atoms, 8 k-points) on 4 vCPUs (Intel Xeon).", "r²SCAN+U relaxation (20 atoms, 36 k-points, spin-polarised, 7 steps): 2.3 min on 16 vCPUs (Intel Xeon).", "r²SCAN+U single point with band energies, 3 runs (40 atoms, spin-polarised): from 57 s (12 k-points, bands at 12 k-points) to 4.8 min (80 k-points, bands at 55 k-points) on 16 vCPUs (Intel Xeon), summing to 9.3 min.", "r²SCAN+U+SOC single point with band energies (40 atoms, 12 k-points, bands at 12 k-points): 15 min on 16 vCPUs (Intel Xeon).", "Together these used 10 vCPU-hours."]}}